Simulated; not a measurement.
{"formula": "Y8PtCu2", "space_group": "C2/m", "property": "orbital make-up of the electronic states", "method": {"name": "r²SCAN, with Löwdin's projections of the states", "program": "our DFT code", "known_error": "In our tests on 61 crystals, our DFT code and VASP agreed within 0.05 eV on a centre and 1 point on a share nine times in ten, but another choice of orbitals often changes a share by 10 to 60% of itself, and typically moves a centre by 0.1 eV, or by 0.3 for an early metal's d and 0.7 for a metal's p."}, "notes": ["Our DFT code projects the states on free atoms' orbitals, made orthogonal by Löwdin's method, and our own script averages over energy, so counts and shares are approximate.", "A shell's centre is the mean energy of the middle 80% of its filled states, over all its element's atoms, and its marks are the means around their 10% and 90% points. Its count includes its share of the bonds, so a formally empty shell has one too.", "Energies are from the Fermi level, and states are counted down to −12 eV, or −17 for Y 4d. A shell may have gaps between its marks, so its centre is a mean and needn't be a level. Weight in a distant band can pull a mark far out, and the centre too.", "Densities of states are of both spins, and are converged to about 5%, except beside narrow peaks and in dips. Those at the Fermi level are averaged over about 0.1 eV, so beside a steep edge they take in its tail.", "The rest of the states lies in shells that aren't named, such as most elements' outer s, or in no orbital, as between the atoms. Most metals' empty p shells aren't projected on, so their neighbours' counts and shares take in part of that weight.", "The d shell of Y is wide enough to take in part of the neighbours' states, so its weight in the filled states and at the Fermi level can be too high.", "These states are calculated without spin–orbit coupling, which would split Pt 5d."], "caution": "The crystal's structure or ground state is in some doubt; see the notes after the results.", "structure": {"cell": {"a": 17.489, "b": 5.111, "c": 6.691, "beta": 105.69}, "sites": [["Y", "4i", 0.0893, 0, 0.4411], ["Y", "4i", 0.1686, 0, 0.9787], ["Y", "4i", 0.2986, 0, 0.6649], ["Y", "4i", 0.4645, 0, 0.2087], ["Pt", "2a", 0, 0, 0], ["Cu", "4i", 0.3137, 0, 0.2691]], "relaxed_in": "r²SCAN", "starting_structure": "a calculated one from the Alexandria database"}, "values": {"filled_shells": {"Y 4d": {"electrons_per_atom": 2.1, "centre_eV": -1.42, "lower_mark_eV": -3.7, "upper_mark_eV": -0.2}, "Pt 5d": {"electrons_per_atom": 8.9, "centre_eV": -3.73, "lower_mark_eV": -3.9, "upper_mark_eV": -3.3}, "Cu 3d": {"electrons_per_atom": 9.6, "centre_eV": -3.25, "lower_mark_eV": -3.4, "upper_mark_eV": -3.1}}, "states_at_the_fermi_level_per_eV_per_atom": 0.75, "mean_states_per_eV_per_atom_in_ranges_from_the_fermi_level": {"−1.5 to 0 eV": 0.83, "−0.3 to 0 eV": 0.81, "0 to 0.3 eV": 0.65, "0 to 1.5 eV": 1.08}, "shares_at_the_fermi_level_percent": {"Y 4d": 78, "Pt 5d": 3, "Cu 3d": 2, "the rest": 18}, "states_at_the_fermi_level_per_eV_per_atom_of_its_element": {"Y 4d": 0.8, "Pt 5d": 0.24, "Cu 3d": 0.066}}, "ground_state": {"method": "r²SCAN", "program": "our DFT code", "energy_above_hull_meV_per_atom": 48, "magnetic_order": "ferromagnetic", "kind_of_order_is_decided_in_this_method": false}, "notes_on_the_results": {"notes": ["Within 1.5 eV of the Fermi level the density of states, per eV and atom and averaged over about 0.1 eV, is highest (1.42) at +0.95 eV. Within 1.5 eV of the Fermi level it is lowest (0.37) at the lower end of that range.", "The remaining notes are on the crystal's structure and ground state.", "The magnetic order is undecided, since the lowest states are too close to rank with confidence. DFT often gives a metal weak moments that the real one lacks, so this one's may not be real."]}, "run_times": {"this_property": ["Our DFT code, r²SCAN single point with density of states (11 atoms, 294 k-points, 1,960-point k-mesh for the density of states, spin-polarised): 3.0 min on 16 vCPUs (AMD EPYC)."]}}